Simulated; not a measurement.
{"formula": "La3Ag2N", "space_group": "Cmmm", "property": "orbital make-up of the electronic states", "method": {"name": "r²SCAN, with Löwdin's projections of the states", "program": "our DFT code", "known_error": "In our tests on 61 crystals, our DFT code and VASP agreed within 0.05 eV on a centre and 1 point on a share nine times in ten, but another choice of orbitals often changes a share by 10 to 60% of itself, and typically moves a centre by 0.1 eV, or by 0.3 for an early metal's d and 0.7 for a metal's p."}, "notes": ["Our DFT code projects the states on free atoms' orbitals, made orthogonal by Löwdin's method, and our own script averages over energy, so counts and shares are approximate.", "A shell's centre is the mean energy of the middle 80% of its filled states, over all its element's atoms, and its marks are the means around their 10% and 90% points. Its count includes its share of the bonds, so a formally empty shell has one too.", "What a shell has below the lowest energy that is counted, as in the 2s bands of N, O and F, is left out, so its count can be short.", "Energies are from the Fermi level, and states are counted down to −12 eV. A shell may have gaps between its marks, so its centre is a mean and needn't be a level. Weight in a distant band can pull a mark far out, and the centre too.", "Densities of states are of both spins, and are converged to about 5%, except beside narrow peaks and in dips. Those at the Fermi level are averaged over about 0.1 eV, so beside a steep edge they take in its tail.", "The rest of the states lies in shells that aren't named, such as most elements' outer s, or in no orbital, as between the atoms. Most metals' empty p shells aren't projected on, so their neighbours' counts and shares take in part of that weight.", "The d shell of La is wide enough to take in part of the neighbours' states, so its weight in the filled states and at the Fermi level can be too high.", "The f shell of La is empty in the free atom, so its count is mixed in from other states, and its weight in the filled states and at the Fermi level depends much on the projection."], "structure": {"cell": {"a": 5.167, "b": 14.872, "c": 3.813}, "sites": [["La", "2a", 0, 0, 0], ["La", "4j", 0, 0.3789, 0.5], ["Ag", "4i", 0, 0.2063, 0], ["N", "2b", 0.5, 0, 0]], "relaxed_in": "r²SCAN", "starting_structure": "a calculated one from the Alexandria database"}, "values": {"filled_shells": {"La 5d": {"electrons_per_atom": 2.0, "centre_eV": -1.85, "lower_mark_eV": -4.5, "upper_mark_eV": -0.2}, "La 4f": {"electrons_per_atom": 0.2, "centre_eV": -1.96, "lower_mark_eV": -4.4, "upper_mark_eV": -0.2}, "Ag 4d": {"electrons_per_atom": 9.7, "centre_eV": -5.19, "lower_mark_eV": -5.8, "upper_mark_eV": -4.5}, "N 2p": {"electrons_per_atom": 3.9, "centre_eV": -3.0, "lower_mark_eV": -3.8, "upper_mark_eV": -2.1}}, "states_at_the_fermi_level_per_eV_per_atom": 0.61, "mean_states_per_eV_per_atom_in_ranges_from_the_fermi_level": {"−1.5 to 0 eV": 0.47, "−0.3 to 0 eV": 0.61, "0 to 0.3 eV": 0.72, "0 to 1.5 eV": 0.87}, "shares_at_the_fermi_level_percent": {"La 5d": 68, "La 4f": 8, "N 2p": 2, "Ag 4d": 2, "the rest": 20}, "states_at_the_fermi_level_per_eV_per_atom_of_its_element": {"La 5d": 0.83, "La 4f": 0.094, "Ag 4d": 0.036, "N 2p": 0.072}}, "ground_state": {"method": "r²SCAN", "program": "our DFT code", "energy_above_hull_meV_per_atom": 18, "magnetic_order": "none"}, "notes_on_the_results": {"notes": ["Within 1.5 eV of the Fermi level the density of states, per eV and atom and averaged over about 0.1 eV, is highest (1.31) at the upper end of that range. Within 1.5 eV of the Fermi level it is lowest (0.27) at −1.45 eV."]}, "run_times": {"this_property": ["Our DFT code, r²SCAN single point with density of states (6 atoms, 441 k-points, 3,332-point k-mesh for the density of states): 25 s on 16 vCPUs (AMD EPYC)."]}}